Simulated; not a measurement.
{"formula": "K3TiBr7", "space_group": "Cm", "property": "spin–orbit splittings at the band edges", "method": {"name": "r²SCAN with spin–orbit coupling", "program": "dft", "known_error": "In our tests on 11 semiconductors with no atom heavier than tellurium, r²SCAN's split-off energies were typically 5% under the measured ones (in Carrier and Wei, arXiv:cond-mat/0403409), while its gaps are usually too narrow, and its spin splittings have had only one test against measurement (Sakano et al., arXiv:1205.3005)."}, "notes": ["The bands, and so the gap, were made self-consistent with spin–orbit coupling, with no atom moved.", "Coordinates of k are in the reciprocal axes of the conventional cell.", "The remaining notes are on the crystal's structure and ground state.", "The gap of a halide in r²SCAN+rVV10 is typically 25 to 35% too narrow, by our tests."], "caution": "Some of these results are doubtful; see the notes after them.", "values": {"r²SCAN_gap_without_the_coupling_eV": 1.17, "r²SCAN_gap_with_the_coupling_eV": 1.13, "valence_top_at": "near k = (0, 0.92, 0)", "conduction_bottom_at": "Γ", "valence_spin_splitting_meV": 1, "valence_spin_splitting_coefficient_α_eV_Å": "under 0.05", "conduction_spin_splitting_meV": 0, "conduction_spin_splitting_coefficient_α_eV_Å": "under 0.05"}, "structure": {"cell": {"a": 9.113, "b": 10.915, "c": 7.376, "beta": 102.07}, "sites": [["K", "2a", 0, 0, 0], ["K", "4b", -0.0068, 0.2767, 0.5227], ["Ti", "2a", 0.4928, 0, 0.0246], ["Br", "2a", 0.3337, 0, 0.2715], ["Br", "2a", 0.6481, 0, 0.7774], ["Br", "2a", 0.9844, 0, 0.5408], ["Br", "4b", 0.1617, 0.3371, 0.1943], ["Br", "4b", 0.3233, 0.1634, 0.8537]], "relaxed_in": "r²SCAN+rVV10", "starting_structure": "a calculated one from the Alexandria database"}, "ground_state": {"method": "r²SCAN+rVV10", "program": "dft", "energy_above_hull_meV_per_atom": 79, "magnetic_order": "none"}, "notes_on_the_results": {"notes": ["Without the coupling, the valence edge at the zone-boundary point k = (0, 1, 0) has three levels within 658 meV. With it, the second pair of levels there lies 501 meV lower than the first, and the third 804 meV lower. The closest fit to one threefold level has a split-off energy of 358 meV. That doesn't count as a value, since levels so far apart may be unrelated, and fit by chance.", "Without the coupling, the conduction edge at Γ has three levels within 201 meV. With it, the second pair of levels there lies 105 meV higher than the first, and the third 211 meV higher. The closest fit to one threefold level has a split-off energy of 55 meV. That doesn't count as a value, since unrelated levels can fit an energy so far under their spread by chance.", "Spins at the valence edge: the band's two branches lie within 1 meV of each other. Near the zone-boundary point k = (0, 1, 0) they have no splitting that is linear in k, or one with a coefficient under 0.05 eV Å. The fit gives about 0.024, which is too small to be resolved here.", "Spins at the conduction edge: the band's two branches lie within 1 meV of each other. Near Γ they have no splitting that is linear in k, or one with a coefficient under 0.05 eV Å.", "The remaining notes are on the crystal's structure and ground state.", "The crystal's relaxation moved far from the starting structure."]}, "run_times": {"this_property": ["r²SCAN single point, 2 runs (11 atoms): 21 s (32 k-points) and 43 s (120 k-points) on 4 vCPUs (Intel Xeon).", "r²SCAN single point with band energies (11 atoms, 32 k-points, bands at 72 k-points): 18 s on 16 vCPUs (Intel Xeon).", "r²SCAN single point with band energies (11 atoms, 32 k-points, bands at 26 k-points): 31 s on 4 vCPUs (Intel Xeon).", "r²SCAN+SOC single point with band energies (11 atoms, 32 k-points, with a search for the band edges over many further k-points): 46 s on 16 vCPUs (Intel Xeon).", "Together these used 23 vCPU-minutes."]}}